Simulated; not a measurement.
{"subject": "Diffusion of Ta in place of Rh, with one Rh vacancy, along the Σ5 (310)[001] symmetric tilt boundary of RhAl (CsCl type)", "series": ["Vacancies, alone or with a guest, diffusing along the Σ5 (310)[001] symmetric tilt boundary of RhAl (CsCl type), in which the moving element changes", "Diffusion of Ta in place of Rh, with one Rh vacancy, along grain boundaries of RhAl (CsCl type), in which the boundary changes"], "method": "Plane-wave PAW r²SCAN, at a cutoff of 450 eV, with no spin–orbit coupling, zero-point energy, tunnelling or entropy. The periodic cell has 156 sites and one defect, 8.9 Å from its images. Its size is fixed, as are the atoms at its second boundary, 12.7 Å away. The perfect crystal's cell has 128 sites, and meshes that are about as dense. The perfect crystal's lowest form was also relaxed in r²SCAN in a cell of 432 sites. That changes its lowest energy by -0.13 eV in r²SCAN, and the segregation energies count from there. PBEsol and RPBE take r²SCAN's change. The perfect crystal's barriers are still the smaller cell's. A learned potential proposed the defect's forms and the hops between them, some of several atoms at once, within about 4.5 Å of the boundary. An optimiser of ours then relaxed on r²SCAN's forces the forms that might be lowest, and the forms and saddles of the lowest routes, aiming at 0.03 eV/Å, on 5 k-points and with a Gaussian smearing of 0.25 eV. Those runs had no spin. It passed by those of the host's hops that the potential, corrected by the case's DFT results, put about 0.3 eV or more under their route's top. Hops in which atoms pass from site to site in a ring round the cell, or that take an antisite about half its width from the rest of the defect, were left out. Each relaxed hop was traced from end to end, in steps that move no atom by more than about 1 Å, so a short one may have no points but its ends and its top. No frequencies were calculated. Each energy is a single point on 27 k-points, with a search for lower electronic states, extrapolated from a smearing of 0.15 eV. There the program solves a few k-points and interpolates to the rest, and the search's trials take a coarser mesh. The other methods are such single points on r²SCAN's deciding structures, on 27 k-points, scaled to their own volume of RhAl: PBEsol (360 eV, lengths × 0.9977) and RPBE (360 eV, lengths × 1.0142). Lengths, charges and moments are r²SCAN's. A route is a chain of hops that carries Ta on without end, at least partly along the named direction, and its migration barrier is its highest point over that defect's lowest form. A guest and its vacancy or extra atom travel together, within about half the cell's width, so routes on which they part are left out. Of the host's atoms only Rh was sent from site to site, so forms and routes with antisites weren't sought, though any that turned up count. They could raise or lower the barrier. Each migration barrier counts from the lowest state in its own cell, so where the boundary binds the mover it can have a higher one than the crystal and still carry more.", "known_errors": "In random cases without a gap, a second search, twice as hard and on another potential, changed the easiest direction's value by 0.03 eV on average (2% of the mean value), and by over 0.1 eV in 4 of 32, and the other direction's by 0.02 eV on average (1% of the mean value), and by over 0.1 eV in 3 of 32. In tests, mostly of metals' grain boundaries, a new search in a cell of about twice the area changed the easiest direction's value by 0.15 eV on average (8% of the mean value), and by over 0.1 eV in 7 of 12, and the other direction's by 0.13 eV on average (6% of the mean value), and by over 0.1 eV in 3 of 11. One ordered boundary or interface at 0 K isn't a real one, which is more disordered and has many routes. ", "lab_check": "Too few measurements could be compared to pass or fail our migration barriers in conducting compounds. The mean error of r²SCAN was 1.56 eV for 3 loosely measured activation energies of guests in films of TiN (205% of their size, with all of ours too high). Such measurements disagree widely, and a film may have open gaps between its grains.", "clean_boundary": {"method": "r²SCAN", "crystal": "CsCl type", "sigma": 5, "disorientation_deg": 36.87, "energy_J_m2": 1.503, "excess_volume_A": 0.47, "work_of_separation_J_m2": 3.5, "roomiest_hole_radius_A": 2.24, "roomiest_hole_radius_in_the_bulk_A": 1.67, "repeat_in_coincidence_cells": 1, "found_by": "A search of 1,000 trials on interatomic potentials, ranked by the learned PET-MAD, varied the grains' slide, the boundary's number of atoms and its repeat, at the crystal's composition. r²SCAN relaxed the lowest candidates, and this is the lowest of those that ended soundly, or the simplest that ties with it."}, "doubts": ["Some of these results are doubtful; see the notes after them."], "in_the_perfect_crystal": [{"defect": "Ta in place of Rh, with one Rh vacancy", "searched": {"PET-MAD": {"starts": 20, "forms": 4, "paths": 16}, "r²SCAN": {"forms": 3, "paths": 2}}, "forms": [{"form": "A", "Ta": {"neighbours_A": {"Al": [2.65, 2.65, 2.66, 2.66, 2.66, 2.66, 2.68, 2.68], "Rh": [2.94, 2.95, 2.99, 2.99, 3.03, 3.04]}, "next_atom_beyond_those_A": 4.19, "Voronoi_volume_A3": 14.2, "from_the_nearest_Rh_site_A": 0.06, "Bader_charge_e": -0.61, "moment_muB": 1.09}, "emptiest_Rh_site_before_it_was_emptied": {"neighbours_A": {"Al": [2.58, 2.58, 2.58, 2.58, 2.58, 2.58, 2.58, 2.58], "Rh": [2.98, 2.98, 2.98, 2.98, 2.98, 2.98]}, "next_atom_beyond_those_A": 4.21, "Voronoi_volume_A3": 13.2}, "nearest_atom_to_that_site_now_A": 2.43, "Ta_to_that_A": 4.15, "over_the_lowest_form_eV": {"r²SCAN": 0.0}}, {"form": "B", "Ta": {"neighbours_A": {"Al": [2.63, 2.63, 2.63, 2.64, 2.64, 2.64, 2.64, 2.64], "Rh": [2.95, 2.96, 2.96, 2.98, 2.98]}, "next_atom_beyond_those_A": 4.2, "Voronoi_volume_A3": 14.1, "from_the_nearest_Rh_site_A": 0.05, "Bader_charge_e": -1.42, "moment_muB": 0.97}, "emptiest_Rh_site_before_it_was_emptied": {"neighbours_A": {"Al": [2.58, 2.58, 2.58, 2.58, 2.58, 2.58, 2.58, 2.58], "Rh": [2.98, 2.98, 2.98, 2.98, 2.98, 2.98]}, "next_atom_beyond_those_A": 4.21, "Voronoi_volume_A3": 13.2}, "nearest_atom_to_that_site_now_A": 2.45, "Ta_to_that_A": 3.03, "over_the_lowest_form_eV": {"r²SCAN": 0.79}}], "main_hops": [{"hop": 1, "between_forms": ["B", "B"], "atoms_that_move_A": [["Ta", 3.08]], "Ta_at_the_top": {"neighbours_A": {"Al": [2.46, 2.46, 2.46, 2.46]}, "next_atom_beyond_those_A": 3.32, "Voronoi_volume_A3": 18.0, "Bader_charge_e": -0.7, "moment_muB": 0.57}, "top_over_its_two_ends_eV": {"r²SCAN": [2.12, 2.12]}, "top_over_the_lowest_form_eV": {"r²SCAN": 2.92}}, {"hop": 2, "between_forms": ["A", "B"], "atoms_that_move_A": [["Rh", 3.06]], "Rh_at_the_top": {"neighbours_A": {"Al": [2.33, 2.33, 2.33, 2.33]}, "next_atom_beyond_those_A": 3.25, "Voronoi_volume_A3": 17.0, "Bader_charge_e": -1.77, "moment_muB": 0.02}, "top_over_its_two_ends_eV": {"r²SCAN": [3.8, 3.01]}, "top_over_the_lowest_form_eV": {"r²SCAN": 3.8}}], "lowest_route_in_any_direction": {"hops_in_a_repeat": 5, "repeat_A": 2.98, "highest_hop": 2, "migration_barrier_eV": {"r²SCAN": 3.8, "PBEsol": 3.64, "RPBE": 3.29}}}], "at_the_boundary": [{"defect": "Ta in place of Rh, with one Rh vacancy", "searched": {"PET-MAD": {"starts": 91, "forms": 107, "paths": 215}, "r²SCAN": {"forms": 23, "paths": 16, "further_tops_looked_at": 4}}, "forms": [{"form": "A", "Ta": {"height_A": 0.01, "neighbours_A": {"Al": [2.7, 2.71, 2.72, 2.73, 2.89, 2.89, 2.9, 2.9], "Rh": [2.79, 2.8, 3.0, 3.01, 3.31, 3.32]}, "next_atom_beyond_those_A": 4.09, "Voronoi_volume_A3": 16.3, "from_the_nearest_Rh_site_A": 0.45}, "emptiest_Rh_site_before_it_was_emptied": {"height_A": 1.29, "neighbours_A": {"Al": [2.47, 2.47, 2.51, 2.51, 2.69, 2.69], "Rh": [2.59, 2.89, 2.92, 2.98, 2.98]}, "next_atom_beyond_those_A": 3.3, "Voronoi_volume_A3": 14.3}, "nearest_atom_to_that_site_now_A": 2.36, "Ta_to_that_A": 4.14, "over_the_lowest_form_eV": {"r²SCAN": 0.0}}, {"form": "B", "Ta": {"height_A": 0.41, "neighbours_A": {"Al": [2.77, 2.78, 2.79, 2.79, 3.1, 3.11, 3.17, 3.17], "Rh": [2.88, 3.08, 3.08, 3.35, 3.38, 3.38]}, "next_atom_beyond_those_A": 3.61, "Voronoi_volume_A3": 19.2, "from_the_nearest_Rh_site_A": 0.91, "moment_muB": 0.8}, "emptiest_Rh_site_before_it_was_emptied": {"height_A": 1.29, "neighbours_A": {"Al": [2.47, 2.47, 2.51, 2.51, 2.69, 2.69], "Rh": [2.59, 2.89, 2.92, 2.98, 2.98]}, "next_atom_beyond_those_A": 3.3, "Voronoi_volume_A3": 14.3}, "nearest_atom_to_that_site_now_A": 1.71, "Ta_to_that_A": 1.71, "over_the_lowest_form_eV": {"r²SCAN": 0.32}}, {"form": "C", "Ta": {"height_A": 0.95, "neighbours_A": {"Rh": [2.36, 2.75, 2.96, 2.97, 3.05, 3.15], "Al": [2.71, 2.76, 2.77, 2.8, 2.84, 2.87]}, "next_atom_beyond_those_A": 3.54, "Voronoi_volume_A3": 16.0, "from_the_nearest_Rh_site_A": 0.37}, "emptiest_Rh_site_before_it_was_emptied": {"height_A": 1.29, "neighbours_A": {"Al": [2.47, 2.47, 2.51, 2.51, 2.69, 2.69], "Rh": [2.59, 2.89, 2.92, 2.98, 2.98]}, "next_atom_beyond_those_A": 3.3, "Voronoi_volume_A3": 14.3}, "nearest_atom_to_that_site_now_A": 2.38, "Ta_to_that_A": 3.66, "over_the_lowest_form_eV": {"r²SCAN": 0.57}}, {"form": "D", "Ta": {"height_A": 1.81, "neighbours_A": {"Rh": [2.56, 2.91, 3.07, 3.13, 3.24], "Al": [2.71, 2.76, 2.76, 2.78, 2.78, 2.8, 2.81, 2.83]}, "next_atom_beyond_those_A": 3.8, "Voronoi_volume_A3": 16.1, "from_the_nearest_Rh_site_A": 0.28}, "emptiest_Rh_site_before_it_was_emptied": {"height_A": 3.06, "neighbours_A": {"Al": [2.5, 2.5, 2.57, 2.57, 2.62, 2.62, 2.64, 2.64], "Rh": [2.92, 2.98, 2.98, 2.98, 3.02, 3.15]}, "next_atom_beyond_those_A": 4.17, "Voronoi_volume_A3": 13.3}, "nearest_atom_to_that_site_now_A": 2.12, "Ta_to_that_A": 4.29, "over_the_lowest_form_eV": {"r²SCAN": 1.34}}, {"form": "E", "Ta": {"height_A": 3.08, "neighbours_A": {"Rh": [2.59, 2.97, 3.0, 3.03, 3.21, 3.22], "Al": [2.63, 2.63, 2.66, 2.67, 2.72, 2.73, 2.8, 2.8]}, "next_atom_beyond_those_A": 3.99, "Voronoi_volume_A3": 14.5, "from_the_nearest_Rh_site_A": 0.27}, "emptiest_Rh_site_before_it_was_emptied": {"height_A": 2.08, "neighbours_A": {"Al": [2.53, 2.53, 2.57, 2.57, 2.61, 2.61, 2.73, 2.73], "Rh": [2.89, 2.98, 2.98, 3.02, 3.04]}, "next_atom_beyond_those_A": 4.15, "Voronoi_volume_A3": 13.9}, "nearest_atom_to_that_site_now_A": 2.49, "Ta_to_that_A": 4.43, "over_the_lowest_form_eV": {"r²SCAN": 2.18}}], "main_hops": [{"hop": 1, "between_forms": ["B", "C"], "atoms_that_move_A": [["Rh", 3.01], ["Ta", 1.37]], "Ta_at_the_top": {"height_A": 0.66, "neighbours_A": {"Rh": [2.39, 2.86, 3.02, 3.02, 3.18], "Al": [2.75, 2.76, 2.78, 2.9, 2.94, 2.95]}, "next_atom_beyond_those_A": 3.34, "Voronoi_volume_A3": 17.1, "moment_muB": 0.19}, "top_over_its_two_ends_eV": {"r²SCAN": [1.47, 1.22]}, "top_over_the_lowest_form_eV": {"r²SCAN": 1.79}}, {"hop": 2, "between_forms": ["D", "E"], "atoms_that_move_A": [["Ta", 4.47]], "Ta_at_the_top": {"height_A": 1.76, "neighbours_A": {"Rh": [2.5, 2.5, 2.66, 2.91], "Al": [2.55, 2.67, 2.79, 2.83, 3.01]}, "next_atom_beyond_those_A": 3.32, "Voronoi_volume_A3": 17.3}, "top_over_its_two_ends_eV": {"r²SCAN": [3.76, 2.91]}, "top_over_the_lowest_form_eV": {"r²SCAN": 5.09}}], "lowest_route_along_[001]": {"hops_in_a_repeat": 5, "repeat_A": {"[001]": 2.98, "[1-30]": 0.0}, "highest_hop": 1, "migration_barrier_eV": {"r²SCAN": 1.79, "PBEsol": 1.68, "RPBE": 1.56}}, "lowest_route_along_[1-30]": {"hops_in_a_repeat": 18, "repeat_A": {"[001]": 2.98, "[1-30]": 9.42}, "highest_hop": 2, "migration_barrier_eV": {"r²SCAN": 5.09, "PBEsol": 5.03, "RPBE": 4.61}}}], "result": {"in the perfect crystal": {"migration_barrier_eV": {"r²SCAN": 3.8, "PBEsol": 3.64, "RPBE": 3.29}}, "along [001]": {"migration_barrier_eV": {"r²SCAN": 1.79, "PBEsol": 1.68, "RPBE": 1.56}}, "along [1-30]": {"migration_barrier_eV": {"r²SCAN": 5.09, "PBEsol": 5.03, "RPBE": 4.61}}, "segregation_energy_eV_negative_if_bound": {"r²SCAN": -1.95, "PBEsol": -1.93, "RPBE": -1.79}, "easiest_top_over_the_lowest_state_in_the_perfect_crystal_eV": {"r²SCAN": -0.16, "PBEsol": -0.24, "RPBE": -0.23}, "easiest_direction_less_the_perfect_crystal_eV": {"r²SCAN": -2.02, "PBEsol": -1.96, "RPBE": -1.74}, "agreement": "The methods agree on the sign. In r²SCAN, PBEsol and RPBE the migration barrier is lower along the boundary. They span 0.28 eV, or 14% of the largest.", "with_the_segregation_energy_counted": {"about": "That difference plus the segregation energy is the change in the activation energy of the flux that this defect carries, while it's dilute and in equilibrium with the perfect crystal. A strongly bound one soon fills its sites, and then gains less. Another defect may carry more.", "easiest_direction_less_the_perfect_crystal_eV": {"r²SCAN": -3.96, "PBEsol": -3.88, "RPBE": -3.52}, "agreement": "The methods agree on the sign. In r²SCAN, PBEsol and RPBE that flux has a lower activation energy along the boundary. They span 0.44 eV, or 11% of the largest."}, "log10_rates": {"about": "The common logarithm of (kT/h) exp(−E/kT), per second, with that migration barrier as E. The prefactor is assumed, and entropies and correlation are left out, so it may be off by a few powers of ten. It's for a defect that is already there.", "at_100_C": {"easiest direction": {"r²SCAN": -11.3, "PBEsol": -9.8, "RPBE": -8.2, "spread": 3.1}, "perfect crystal": {"r²SCAN": -38.4, "PBEsol": -36.3, "RPBE": -31.5, "spread": 6.9}}, "at_400_C": {"easiest direction": {"r²SCAN": -0.3, "PBEsol": 0.6, "RPBE": 1.5, "spread": 1.8}, "perfect crystal": {"r²SCAN": -15.3, "PBEsol": -14.1, "RPBE": -11.5, "spread": 3.8}}}}, "structures": {"of": "Ta in place of Rh, with one Rh vacancy, at the boundary, relaxed in r²SCAN", "cell_A": [[8.9356, 0.0, 0.0], [0.0, 9.419, 0.0], [0.0, 0.0, 25.4271]], "boundary_at_z_A": 12.71, "symbols": "Al Al Al Al Al Al Al Al Al Al Al Al Al Al Al Rh Rh Rh Rh Rh Rh Rh Rh Rh Al Al Al Al Al Al Al Al Al Al Al Al Al Al Al Al Al Al Al Al Al Al Al Al Al Al Al Al Al Al Al Al Al Al Al Al Al Al Al Al Al Al Al Al Al Al Al Al Al Al Al Al Al Al Al Al Al Al Al Al Al Al Al Rh Rh Rh Rh Rh Rh Rh Rh Rh Rh Rh Rh Rh Rh Rh Rh Rh Rh Rh Rh Rh Rh Rh Rh Rh Rh Rh Rh Rh Rh Rh Rh Rh Rh Rh Rh Rh Rh Rh Rh Rh Rh Rh Rh Rh Rh Rh Rh Rh Rh Rh Rh Rh Rh Rh Rh Rh Rh Rh Rh Rh Rh Rh Rh Rh Rh Rh Ta", "lowest_form_A": [[1.49, 8.92, 0.0], [1.49, 6.07, 1.3], [1.49, 3.24, 1.94], [1.49, 3.24, 23.49], [1.49, 6.07, 24.12], [4.47, 8.92, 0.0], [4.47, 6.07, 1.3], [4.47, 3.24, 1.94], [4.47, 3.24, 23.49], [4.47, 6.07, 24.12], [7.45, 8.92, 0.0], [7.45, 6.07, 1.3], [7.45, 3.24, 1.94], [7.45, 3.24, 23.49], [7.45, 6.07, 24.12], [0.0, 4.36, 0.0], [0.0, 1.32, 1.29], [0.0, 1.32, 24.13], [2.98, 4.36, 0.0], [2.98, 1.32, 1.29], [2.98, 1.32, 24.13], [5.96, 4.36, 0.0], [5.96, 1.32, 1.29], [5.96, 1.32, 24.13], [1.49, 0.45, 3.06], [1.49, 7.06, 3.97], [1.49, 4.2, 4.95], [1.49, 1.42, 5.88], [1.49, 8.01, 6.83], [1.49, 5.22, 7.75], [1.49, 2.37, 8.75], [1.53, 8.96, 9.73], [1.61, 6.24, 10.66], [1.45, 3.38, 11.41], [1.45, 0.46, 12.69], [1.44, 3.37, 14.01], [1.58, 6.18, 14.8], [1.52, 8.97, 15.71], [1.49, 2.35, 16.67], [1.5, 5.2, 17.67], [1.5, 8.0, 18.59], [1.49, 1.41, 19.55], [1.49, 4.2, 20.48], [1.49, 7.06, 21.46], [1.49, 0.45, 22.37], [4.47, 0.45, 3.06], [4.47, 7.06, 3.96], [4.47, 4.2, 4.95], [4.47, 1.42, 5.88], [4.46, 8.02, 6.82], [4.46, 5.21, 7.76], [4.46, 2.34, 8.75], [4.41, 8.95, 9.75], [4.44, 6.21, 10.82], [4.46, 3.36, 11.41], [4.45, 0.5, 12.69], [4.49, 3.36, 14.0], [4.46, 6.17, 14.6], [4.44, 8.96, 15.7], [4.47, 2.33, 16.67], [4.47, 5.2, 17.67], [4.47, 8.01, 18.6], [4.47, 1.41, 19.55], [4.47, 4.2, 20.48], [4.47, 7.06, 21.46], [4.47, 0.45, 22.37], [7.45, 0.45, 3.06], [7.45, 7.06, 3.97], [7.44, 4.2, 4.95], [7.44, 1.42, 5.89], [7.44, 8.01, 6.84], [7.44, 5.22, 7.76], [7.45, 2.36, 8.75], [7.44, 8.98, 9.67], [7.36, 6.18, 10.6], [7.47, 3.37, 11.41], [7.5, 0.48, 12.72], [7.48, 3.38, 14.01], [7.37, 6.18, 14.83], [7.45, 8.97, 15.76], [7.45, 2.35, 16.68], [7.44, 5.21, 17.68], [7.45, 8.01, 18.6], [7.45, 1.41, 19.54], [7.45, 4.2, 20.48], [7.45, 7.06, 21.46], [7.45, 0.45, 22.37], [0.0, 7.96, 2.08], [-0.0, 5.11, 3.06], [-0.0, 2.35, 4.02], [-0.0, 8.94, 4.95], [0.0, 6.12, 5.86], [-0.0, 3.31, 6.85], [0.0, 0.48, 7.76], [0.01, 7.09, 8.67], [0.0, 4.32, 9.62], [0.0, 1.44, 10.64], [0.01, 7.99, 11.39], [0.01, 7.98, 14.01], [-0.0, 1.45, 14.79], [0.0, 4.32, 15.81], [0.01, 7.08, 16.76], [0.01, 0.48, 17.66], [0.0, 3.3, 18.58], [0.0, 6.11, 19.58], [0.0, 8.94, 20.47], [0.0, 2.35, 21.4], [0.0, 5.1, 22.37], [-0.0, 7.96, 23.35], [2.98, 7.96, 2.08], [2.98, 5.1, 3.05], [2.98, 2.35, 4.02], [2.98, 8.94, 4.96], [2.98, 6.11, 5.85], [2.98, 3.3, 6.86], [2.98, 0.48, 7.78], [2.99, 7.09, 8.71], [2.99, 4.34, 9.64], [2.97, 1.45, 10.64], [2.97, 5.04, 12.71], [2.98, 8.09, 13.83], [2.98, 1.46, 14.75], [3.0, 4.28, 15.78], [3.0, 7.06, 16.73], [2.98, 0.47, 17.65], [2.98, 3.29, 18.58], [2.98, 6.11, 19.57], [2.98, 8.94, 20.47], [2.98, 2.35, 21.4], [2.98, 5.1, 22.37], [2.98, 7.96, 23.35], [5.96, 7.96, 2.08], [5.96, 5.11, 3.06], [5.96, 2.35, 4.02], [5.96, 8.94, 4.95], [5.95, 6.12, 5.86], [5.96, 3.3, 6.85], [5.95, 0.48, 7.77], [5.93, 7.08, 8.68], [5.94, 4.29, 9.63], [5.95, 1.44, 10.66], [5.94, 8.08, 11.42], [5.96, 5.09, 12.69], [5.96, 8.08, 13.98], [5.97, 1.45, 14.78], [5.94, 4.29, 15.8], [5.94, 7.08, 16.75], [5.95, 0.47, 17.66], [5.96, 3.3, 18.58], [5.96, 6.11, 19.57], [5.96, 8.94, 20.48], [5.96, 2.35, 21.41], [5.96, 5.1, 22.37], [5.96, 7.96, 23.35], [0.0, 5.52, 12.71]], "top_of_the_easiest_route_A": [[1.49, 8.92, 0.0], [1.49, 6.07, 1.3], [1.49, 3.24, 1.94], [1.49, 3.24, 23.49], [1.49, 6.07, 24.12], [4.47, 8.92, 0.0], [4.47, 6.07, 1.3], [4.47, 3.24, 1.94], [4.47, 3.24, 23.49], [4.47, 6.07, 24.12], [7.45, 8.92, 0.0], [7.45, 6.07, 1.3], [7.45, 3.24, 1.94], [7.45, 3.24, 23.49], [7.45, 6.07, 24.12], [0.0, 4.36, 0.0], [0.0, 1.32, 1.29], [0.0, 1.32, 24.13], [2.98, 4.36, 0.0], [2.98, 1.32, 1.29], [2.98, 1.32, 24.13], [5.96, 4.36, 0.0], [5.96, 1.32, 1.29], [5.96, 1.32, 24.13], [1.49, 0.45, 3.06], [1.48, 7.07, 3.98], [1.48, 4.22, 4.96], [1.5, 1.44, 5.86], [1.48, 8.0, 6.88], [1.47, 5.24, 7.8], [1.49, 2.36, 8.76], [1.41, 8.96, 9.75], [1.41, 6.22, 10.84], [1.5, 3.35, 11.42], [1.62, 0.74, 12.71], [1.54, 3.32, 14.03], [1.56, 6.06, 14.76], [1.48, 8.94, 15.77], [1.51, 2.33, 16.71], [1.51, 5.19, 17.67], [1.5, 7.98, 18.58], [1.5, 1.4, 19.55], [1.5, 4.19, 20.48], [1.5, 7.05, 21.45], [1.49, 0.44, 22.37], [4.46, 0.45, 3.06], [4.46, 7.06, 3.98], [4.46, 4.22, 4.96], [4.43, 1.44, 5.86], [4.45, 8.0, 6.87], [4.45, 5.24, 7.78], [4.44, 2.37, 8.74], [4.49, 8.95, 9.73], [4.49, 6.23, 10.83], [4.45, 3.35, 11.41], [4.51, 0.46, 12.72], [4.47, 3.33, 14.02], [4.5, 6.19, 14.62], [4.51, 8.93, 15.71], [4.49, 2.33, 16.72], [4.48, 5.2, 17.67], [4.49, 7.98, 18.58], [4.48, 1.4, 19.55], [4.48, 4.19, 20.48], [4.48, 7.05, 21.45], [4.47, 0.44, 22.37], [7.44, 0.45, 3.06], [7.44, 7.07, 3.97], [7.44, 4.22, 4.96], [7.44, 1.44, 5.86], [7.43, 8.01, 6.83], [7.43, 5.23, 7.78], [7.44, 2.4, 8.73], [7.42, 9.13, 9.39], [7.42, 5.99, 10.79], [7.42, 3.32, 11.43], [7.37, 0.84, 12.8], [7.45, 3.33, 14.05], [7.45, 6.1, 14.7], [7.48, 8.92, 15.68], [7.46, 2.32, 16.7], [7.46, 5.19, 17.66], [7.46, 7.98, 18.57], [7.46, 1.4, 19.55], [7.46, 4.19, 20.48], [7.45, 7.05, 21.45], [7.45, 0.44, 22.37], [-0.0, 7.96, 2.08], [-0.0, 5.11, 3.06], [-0.0, 2.36, 4.02], [-0.0, 8.94, 4.96], [-0.01, 6.13, 5.89], [-0.0, 3.32, 6.86], [0.02, 0.51, 7.72], [-0.05, 7.1, 8.81], [-0.0, 4.3, 9.67], [-0.02, 1.43, 10.64], [0.03, 5.0, 12.79], [0.03, 1.38, 14.79], [0.02, 4.24, 15.8], [0.02, 7.04, 16.66], [0.01, 0.45, 17.66], [0.01, 3.28, 18.58], [0.01, 6.1, 19.55], [0.01, 8.92, 20.46], [0.01, 2.34, 21.4], [0.0, 5.1, 22.36], [0.0, 7.96, 23.34], [2.98, 7.96, 2.08], [2.97, 5.11, 3.07], [2.97, 2.37, 4.02], [2.97, 8.94, 4.97], [2.96, 6.13, 5.88], [2.96, 3.33, 6.86], [2.96, 0.49, 7.78], [2.95, 7.09, 8.74], [2.96, 4.32, 9.67], [2.98, 1.44, 10.64], [2.93, 8.08, 11.45], [2.99, 5.11, 12.71], [2.9, 8.07, 14.0], [3.01, 1.42, 14.82], [3.01, 4.27, 15.8], [3.0, 7.05, 16.73], [3.0, 0.45, 17.66], [2.99, 3.28, 18.59], [2.99, 6.1, 19.56], [2.99, 8.92, 20.47], [2.98, 2.34, 21.41], [2.98, 5.1, 22.37], [2.98, 7.96, 23.35], [5.95, 7.97, 2.08], [5.95, 5.11, 3.06], [5.95, 2.36, 4.02], [5.94, 8.94, 4.96], [5.95, 6.13, 5.88], [5.94, 3.32, 6.86], [5.9, 0.52, 7.72], [5.94, 7.1, 8.78], [5.93, 4.32, 9.66], [5.95, 1.41, 10.63], [7.58, 8.22, 11.5], [5.95, 5.02, 12.74], [6.07, 8.06, 13.86], [5.96, 1.44, 14.82], [5.96, 4.28, 15.79], [5.97, 7.05, 16.69], [5.98, 0.45, 17.65], [5.97, 3.28, 18.58], [5.97, 6.1, 19.55], [5.97, 8.92, 20.47], [5.96, 2.34, 21.4], [5.96, 5.1, 22.36], [5.96, 7.96, 23.34], [0.11, 7.96, 13.37]]}, "notes_on_the_results": {"doubts": ["For Ta in place of Rh, with one Rh vacancy, at the boundary: its route along [1-30] passes a form with an atom on another element's site, and such routes weren't sought systematically.", "For Ta in place of Rh, with one Rh vacancy, in the perfect crystal: the final single point at its lowest form is magnetic, which lowers it by 0.10 eV in r²SCAN, and it wasn't relaxed in that state."]}, "run_times": ["search for forms and paths on the learned potential PET-MAD, 2 runs (155 atoms): 25 to 3,319 s each on 16 vCPUs (AMD EPYC, AMD EPYC 9755).", "r²SCAN relaxations of forms, paths and saddles in the DFT code, 15 runs (155 atoms): 14 to 168 s each on one H100.", "force constants on the learned potential PET-MAD, from which DFT's optimiser starts, 13 runs (155 atoms): 30 to 250 s each on 8 vCPUs (AMD EPYC, AMD EPYC 9755, Intel Xeon).", "search for forms and paths on the learned potential PET-MAD, 15 runs (127 to 155 atoms): 2 to 882 s each on 8 vCPUs (AMD EPYC, AMD EPYC 9755, Intel Xeon).", "r²SCAN single point, with a search for lower electronic states, in the DFT code, 14 runs (127 to 432 atoms): 28 to 126 s each on one H100.", "PBEsol stresses of the perfect crystal, for its lattice, in the DFT code (2 atoms): 10 s on 16 vCPUs (AMD EPYC).", "PBEsol single point, with a search for lower electronic states, in the DFT code, 5 runs (127 to 155 atoms): 20 to 23 s each on one H100.", "RPBE stresses of the perfect crystal, for its lattice, in the DFT code (2 atoms): 8 s on 16 vCPUs (AMD EPYC).", "RPBE single point, with a search for lower electronic states, in the DFT code, 5 runs (127 to 155 atoms): 23 to 36 s each on one H100.", "r²SCAN single point, with a search for lower electronic states, in the DFT code (156 atoms): 38 s on one H200.", "PBEsol single point, with a search for lower electronic states, in the DFT code (156 atoms): 18 s on one H200.", "RPBE single point, with a search for lower electronic states, in the DFT code (156 atoms): 21 s on one H200.", "r²SCAN relaxations of forms, paths and saddles in the DFT code, 5 runs (127 atoms): 378 to 986 s each on 8 vCPUs (AMD EPYC 9755).", "r²SCAN single point, with a search for lower electronic states, in the DFT code (128 atoms): 207 s on 16 vCPUs (AMD EPYC).", "PBEsol single point, with a search for lower electronic states, in the DFT code (128 atoms): 87 s on 16 vCPUs (AMD EPYC).", "RPBE single point, with a search for lower electronic states, in the DFT code (128 atoms): 80 s on 16 vCPUs (AMD EPYC).", "r²SCAN relaxation (127 atoms): 485 s on 8 vCPUs (AMD EPYC 9755).", "r²SCAN relaxation (431 atoms): 29 s on one H100."]}